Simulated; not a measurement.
{"material": "amorphous SiO₂/largely crystalline HfO₂ with an oxide layer of 75% Sn and 25% Ag", "family": "dipole layers between amorphous silica and largely crystalline hafnia", "design": {"dopant": "Sn", "codopant": "Ag", "share": 25}, "added_cations_1e14_per_cm2": {"Ag": 1.81, "Sn": 5.44}, "method": "Learned potentials made this structure. NEP89 quenched the two films, and PET-MAD relaxed them, and then, with every mass set to 25 u, melted the middle of the stack at 5000 K, held it at 3200 K for 4.5 ps, cooled it to 1400 K in 9 ps and then to 100 K, and relaxed it. r²SCAN at 500 eV (PAW, Γ point, dipole correction) then relaxed it for up to 12 steps, towards 0.12 eV/Å. Atoms tagged 0 stayed where the potentials put them, and those tagged 2 moved as one body. The undoped stacks' and crystalline oxides' values were calculated beforehand in the DFT code, with the same PAW files. A threshold shift is the vacuum step of a blank, which is the same stack with a layer of HfO₂, less this stack's.", "check_against_measurements": "This method missed its check: for six elements, differences between mean shifts were 0.32 V off, where 0.25 was allowed and predicting no change gives 0.44. That supports a large change's direction, and not its size. The other quantities are unchecked. No measured shift was compared for Ag. No measured shift was compared for Sn.", "limits": "There is no silicon channel, gate metal or fixed charge, and the layer was put at the interface by hand. The potentials have no explicit long-range electrostatics. PET-MAD's energies favour large dipoles more than r²SCAN's do, so it probably exaggerates differences between layers. The slab's free faces can set its gap. The melt's height is fixed by an assumed volume for each oxide, which the added thickness mostly repeats.", "note": "This is one small glass. Its step scatters from glass to glass by 0.6 to 1.2 V, depending on the layer, so only the mean of many is a prediction. A state's shares are as the DFT code divides it among the atoms, and another division would give other shares.", "zero_of_the_shifts": "The blank only adds HfO₂ to HfO₂, which should shift nothing, yet its vacuum step lies 0.26 ± 0.05 V from that of the stack with no layer, for an unknown cause. So the zero of these shifts is unsure by about that much, and those from the blank were mostly more negative than the measured ones. This layer's mean shift is negative from the blank and positive from the stack with no layer, so the calculation doesn't show which way it moves a threshold.", "threshold_shift_of_all_cells_V": {"mean": -0.268, "standard_error": 0.071, "cells": 116, "mean_from_the_stack_with_no_layer": 0.018}, "r2SCAN": {"vacuum_step_hafnia_less_silica_eV": -0.505, "slab_gap_eV": 2.584, "highest_filled_state_shares": {"O": 0.44, "Si": 0.02, "Hf": 0.01, "Sn": 0.01, "Ag": 0.53}, "lowest_empty_state_shares": {"O": 0.55, "Si": 0.06, "Hf": 0.02, "Sn": 0.3, "Ag": 0.07}, "threshold_shift_V": -1.139, "largest_force_left_eV_per_angstrom": 0.102, "dopants": {"Ag": {"effective_coordination_number": 3.8, "oxygen_bond_angstrom": 2.355, "share_of_its_oxygens_on_Si": 0.71, "share_of_its_oxygens_on_Hf": 0.43}, "Sn": {"effective_coordination_number": 5.0, "oxygen_bond_angstrom": 2.023, "share_of_its_oxygens_on_Si": 0.48, "share_of_its_oxygens_on_Hf": 0.56}}, "Si_O_Si_bridges": 39, "oxygens_on_one_Si": 17, "O_O_bonds": 0}, "structure_from_the_learned_potentials": {"cell_angstrom": [10.5, 10.5, 29.0], "elements": "O Si Si O O Si Si O O Si O O Si O O O O O Si O O O O O O O O O Si O O Si O O O Si Si O O O Si O O O Si O O Si O O Si Si Si O Si O O O O Si O O Si Si Si O Si Si O O O O O O Hf O Hf Hf O O O O Hf Hf O Hf O O O O O O Hf Hf O O Hf Hf O O Hf O O Hf Hf O O O O Hf Hf O O Hf O O Hf O O O O O Hf O O Hf O Hf O Hf O O O O Hf O O O Hf O O O O Hf O O O Sn O O Sn Sn O O O Ag O O O Sn O O Sn Sn Ag", "tags": "011101000001011010001111010101010000000011110111101000111001010111011001112211222121221112221211221122122221111211211122121212111222221211221121111111111111111111111", "positions_angstrom": [[0.079, 10.281, 7.602], [7.443, 4.756, 12.932], [9.614, 6.328, 11.542], [1.028, 3.644, 9.776], [1.404, 2.57, 7.398], [6.409, 2.644, 8.941], [5.028, 10.358, 6.966], [2.867, 2.865, 5.288], [10.083, 4.404, 7.621], [9.795, 4.608, 6.01], [2.537, 8.238, 8.37], [8.16, 5.736, 11.847], [1.362, 2.436, 5.776], [10.021, 7.652, 12.359], [3.151, 9.957, 10.228], [9.0, 10.304, 5.443], [9.565, 6.683, 9.957], [5.268, 10.115, 8.545], [1.043, 3.939, 8.198], [8.203, 4.44, 5.659], [8.809, 9.035, 8.956], [0.41, 3.598, 14.754], [2.034, 3.407, 12.252], [0.633, 8.822, 9.961], [4.459, 1.349, 6.662], [5.477, 0.205, 11.212], [0.972, 0.906, 5.386], [5.063, 8.17, 10.237], [0.024, 10.211, 5.964], [4.13, 2.814, 13.628], [4.045, 9.175, 6.433], [9.741, 0.947, 11.567], [6.815, 3.069, 7.442], [0.403, 8.743, 5.443], [2.076, 5.134, 7.803], [9.358, 0.05, 8.654], [3.682, 5.298, 8.025], [0.218, 3.483, 5.249], [10.279, 6.094, 5.56], [7.656, 1.917, 5.323], [4.175, 6.873, 10.74], [5.58, 6.812, 15.946], [6.452, 3.744, 12.114], [0.187, 5.145, 11.765], [0.621, 7.326, 6.183], [7.478, 2.244, 10.026], [9.214, 1.586, 14.855], [4.824, 9.782, 10.072], [2.644, 7.429, 10.854], [2.228, 7.192, 5.972], [10.483, 8.957, 13.229], [4.264, 2.882, 6.134], [7.805, 0.562, 6.188], [8.265, 0.832, 7.733], [9.346, 3.195, 14.952], [4.96, 2.586, 9.47], [8.516, 3.865, 13.713], [6.435, 10.212, 6.184], [4.238, 3.925, 7.391], [5.841, 5.366, 16.664], [4.31, 6.599, 7.271], [4.114, 5.62, 9.624], [3.308, 7.849, 6.981], [0.711, 3.681, 11.38], [2.21, 8.638, 9.879], [9.802, 0.82, 9.955], [7.058, 3.302, 5.871], [10.021, 7.955, 9.119], [5.942, 3.961, 15.885], [5.545, 3.432, 5.254], [0.199, 7.421, 7.768], [8.809, 3.801, 16.332], [9.595, 7.328, 20.161], [1.684, 0.008, 19.652], [4.187, 3.742, 22.225], [0.306, 3.745, 23.699], [8.286, 0.29, 18.136], [2.172, 2.884, 14.291], [5.603, 5.497, 21.742], [3.073, 5.492, 21.937], [2.747, 0.241, 23.747], [1.542, 7.421, 19.362], [6.851, 1.991, 23.325], [0.449, 1.808, 19.617], [8.324, 5.492, 21.937], [6.852, 8.99, 23.325], [6.692, 5.746, 13.933], [6.985, 7.153, 19.933], [1.413, 8.667, 13.9], [7.996, 7.24, 23.749], [5.556, 3.745, 23.697], [5.6, 1.995, 21.74], [5.903, 2.028, 19.603], [1.602, 8.989, 23.327], [3.216, 3.176, 16.051], [9.697, 1.828, 18.073], [1.602, 5.491, 23.327], [4.189, 7.242, 22.226], [6.914, 0.114, 19.591], [9.574, 5.624, 18.26], [1.602, 1.991, 23.325], [0.306, 0.245, 23.698], [4.424, 0.23, 20.084], [9.439, 3.742, 22.225], [9.438, 7.243, 22.225], [0.305, 7.246, 23.701], [0.351, 1.996, 21.741], [9.926, 3.653, 19.986], [9.628, 0.254, 20.092], [0.572, 5.712, 19.609], [5.713, 5.508, 19.666], [3.074, 8.991, 21.937], [2.038, 0.946, 14.195], [8.564, 3.689, 18.265], [7.997, 0.24, 23.748], [1.9, 4.739, 18.683], [5.668, 9.151, 16.265], [4.415, 3.745, 20.036], [2.747, 7.239, 23.75], [3.073, 1.994, 21.936], [7.251, 2.092, 18.082], [8.324, 8.992, 21.937], [5.632, 8.87, 19.599], [2.748, 3.741, 23.751], [2.074, 2.113, 18.483], [9.438, 0.243, 22.224], [4.467, 9.231, 17.953], [8.348, 7.242, 18.502], [9.467, 8.978, 18.126], [4.187, 0.242, 22.224], [5.555, 0.246, 23.698], [0.353, 5.496, 21.742], [8.324, 1.993, 21.935], [5.555, 7.245, 23.7], [0.409, 8.964, 19.612], [0.352, 8.995, 21.741], [1.992, 9.977, 16.938], [6.869, 8.548, 17.848], [6.852, 5.491, 23.327], [5.602, 8.995, 21.742], [4.492, 7.203, 20.113], [4.468, 0.392, 15.83], [7.998, 3.741, 23.749], [3.193, 0.338, 18.312], [4.654, 5.185, 17.824], [8.25, 0.69, 12.206], [6.545, 8.919, 14.328], [5.459, 7.26, 13.887], [4.674, 6.464, 12.207], [7.004, 3.881, 19.761], [7.949, 0.13, 14.39], [5.041, 2.278, 15.293], [4.599, 1.974, 18.043], [0.157, 10.295, 12.236], [6.406, 1.396, 13.899], [4.111, 3.47, 11.328], [7.073, 5.598, 17.753], [10.203, 2.473, 11.8], [7.287, 0.001, 16.31], [6.564, 1.784, 11.867], [4.071, 8.454, 14.876], [9.346, 9.265, 14.311], [3.341, 3.621, 18.077], [2.568, 9.755, 15.101], [2.767, 0.784, 12.057]]}, "structure_after_r2SCAN": {"cell_angstrom": [10.5, 10.5, 29.0], "elements": "O Si Si O O Si Si O O Si O O Si O O O O O Si O O O O O O O O O Si O O Si O O O Si Si O O O Si O O O Si O O Si O O Si Si Si O Si O O O O Si O O Si Si Si O Si Si O O O O O O Hf O Hf Hf O O O O Hf Hf O Hf O O O O O O Hf Hf O O Hf Hf O O Hf O O Hf Hf O O O O Hf Hf O O Hf O O Hf O O O O O Hf O O Hf O Hf O Hf O O O O Hf O O O Hf O O O O Hf O O O Sn O O Sn Sn O O O Ag O O O Sn O O Sn Sn Ag", "tags": "011101000001011010001111010101010000000011110111101000111001010111011001112211222121221112221211221122122221111211211122121212111222221211221121111111111111111111111", "positions_angstrom": [[0.079, 10.281, 7.602], [7.407, 4.61, 12.867], [9.498, 6.218, 11.456], [1.039, 3.602, 9.77], [1.404, 2.57, 7.398], [6.419, 2.618, 8.939], [5.028, 10.358, 6.966], [2.867, 2.865, 5.288], [10.083, 4.404, 7.621], [9.795, 4.608, 6.01], [2.537, 8.238, 8.37], [8.054, 5.575, 11.722], [1.362, 2.436, 5.776], [9.879, 7.531, 12.293], [3.161, 9.88, 10.25], [9.0, 10.304, 5.443], [9.478, 6.629, 9.884], [5.268, 10.115, 8.545], [1.043, 3.939, 8.198], [8.203, 4.44, 5.659], [8.814, 9.034, 8.956], [0.323, 3.411, 14.751], [2.034, 3.482, 12.282], [0.633, 8.73, 9.985], [4.459, 1.349, 6.662], [5.497, 0.119, 11.187], [0.972, 0.906, 5.386], [5.078, 8.101, 10.202], [0.024, 10.211, 5.964], [4.028, 2.434, 13.499], [4.045, 9.175, 6.433], [9.762, 0.845, 11.569], [6.815, 3.069, 7.442], [0.403, 8.743, 5.443], [2.076, 5.134, 7.803], [9.358, 0.05, 8.654], [3.682, 5.298, 8.025], [0.218, 3.483, 5.249], [10.279, 6.094, 5.56], [7.656, 1.917, 5.323], [4.198, 6.797, 10.704], [5.428, 6.545, 15.871], [6.341, 3.616, 12.126], [0.074, 5.052, 11.701], [0.621, 7.326, 6.183], [7.478, 2.217, 10.03], [9.188, 1.374, 14.684], [4.826, 9.712, 10.053], [2.669, 7.346, 10.832], [2.228, 7.192, 5.972], [10.44, 8.796, 13.158], [4.264, 2.882, 6.134], [7.805, 0.562, 6.188], [8.265, 0.832, 7.733], [9.263, 2.976, 14.85], [4.953, 2.524, 9.412], [8.5, 3.683, 13.579], [6.435, 10.212, 6.184], [4.238, 3.925, 7.391], [5.687, 5.078, 16.549], [4.31, 6.599, 7.271], [4.135, 5.561, 9.597], [3.308, 7.849, 6.981], [0.713, 3.624, 11.378], [2.211, 8.573, 9.894], [9.834, 0.802, 9.948], [7.058, 3.302, 5.871], [10.0, 7.925, 9.119], [5.808, 3.724, 15.687], [5.545, 3.432, 5.254], [0.199, 7.421, 7.768], [8.607, 3.472, 16.218], [9.417, 6.951, 20.04], [1.492, -0.359, 19.524], [3.999, 3.362, 22.109], [0.117, 3.365, 23.584], [8.149, -0.084, 18.116], [2.06, 2.684, 14.239], [5.414, 5.117, 21.626], [2.885, 5.112, 21.821], [2.559, -0.139, 23.632], [1.366, 7.041, 19.237], [6.662, 1.611, 23.21], [0.283, 1.447, 19.506], [8.136, 5.112, 21.822], [6.663, 8.611, 23.21], [6.757, 5.624, 13.912], [6.819, 6.797, 19.803], [1.39, 8.449, 13.752], [7.808, 6.86, 23.633], [5.368, 3.365, 23.581], [5.412, 1.615, 21.624], [5.74, 1.675, 19.502], [1.414, 8.61, 23.211], [3.134, 2.917, 15.949], [9.551, 1.47, 17.954], [1.413, 5.111, 23.212], [4.0, 6.862, 22.111], [6.733, -0.235, 19.532], [9.411, 5.254, 18.138], [1.413, 1.611, 23.21], [0.118, -0.135, 23.583], [4.236, -0.149, 19.98], [9.25, 3.362, 22.11], [9.25, 6.864, 22.11], [0.117, 6.866, 23.586], [0.163, 1.616, 21.626], [9.757, 3.286, 19.869], [9.443, -0.112, 19.967], [0.395, 5.332, 19.493], [5.549, 5.167, 19.555], [2.886, 8.611, 21.822], [1.913, 0.748, 14.141], [8.404, 3.321, 18.157], [7.809, -0.139, 23.632], [1.724, 4.38, 18.549], [5.584, 8.908, 16.179], [4.233, 3.385, 19.91], [2.558, 6.859, 23.634], [2.885, 1.614, 21.82], [7.103, 1.719, 18.008], [8.135, 8.613, 21.821], [5.468, 8.512, 19.492], [2.559, 3.361, 23.635], [1.927, 1.774, 18.41], [9.249, -0.137, 22.108], [4.352, 8.942, 17.818], [8.197, 6.885, 18.373], [9.335, 8.605, 18.01], [3.998, -0.137, 22.109], [5.367, -0.134, 23.582], [0.164, 5.116, 21.627], [8.135, 1.613, 21.82], [5.367, 6.865, 23.585], [0.244, 8.574, 19.511], [0.164, 8.615, 21.626], [1.896, 9.687, 16.791], [6.756, 8.267, 17.764], [6.664, 5.111, 23.211], [5.414, 8.615, 21.627], [4.321, 6.844, 19.979], [4.405, 0.119, 15.659], [7.809, 3.361, 23.634], [3.025, -0.006, 18.242], [4.508, 4.837, 17.702], [8.248, 0.579, 12.137], [6.532, 8.7, 14.241], [5.445, 7.058, 13.834], [4.71, 6.311, 12.134], [6.834, 3.535, 19.641], [7.914, -0.095, 14.346], [4.956, 2.001, 15.183], [4.442, 1.618, 17.935], [0.123, 10.141, 12.195], [6.398, 1.204, 13.86], [4.012, 3.293, 11.231], [6.914, 5.276, 17.631], [10.308, 2.342, 11.83], [7.223, -0.278, 16.233], [6.57, 1.676, 11.864], [4.024, 8.241, 14.723], [9.348, 9.091, 14.29], [3.194, 3.279, 17.991], [2.513, 9.537, 14.97], [2.938, 0.751, 12.07]]}, "run_times": ["melt and quench of 2 cells with the learned potential PET-MAD, 64 runs (165 atoms): 2,189 to 5,012 s each on 4 vCPUs (AMD EPYC, Intel Xeon).", "r²SCAN relaxation, 127 runs (165 atoms): 136 to 1,533 s each on 16 vCPUs (AMD EPYC, Intel Xeon).", "HSE06 single point, 4 runs (165 atoms): 758 to 1,166 s each on 16 vCPUs (Intel Xeon)."]}